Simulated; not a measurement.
{"fragment": "SiHCl2", "formula": "SiHCl2", "covered_by": "Me-amd*, 5 in the cell, or 3.2 a nm²", "abbreviations": {"Me-amd": "N,N'-dimethylacetamidinate, C4H9N2"}, "face": "CoSi(100)", "about": "Part of a network of reactions for the thermal atomic layer deposition of CoSi on itself. The slab was cut from the crystal at rev-vdW-DF2's lattice (a = 4.419 Å), and is 7.5 Å thick, with its lowest 50% of atoms held and Co and Si outermost. In rev-vdW-DF2 it had the lowest surface energy, by only 1 to 3%, of 29 endings of 6 low-index faces that aren't polar, each in its smallest cell, at chemical potentials midway between those of the film's equilibria with its two neighbouring solids. In rev-vdW-DF2's tests of this slab with Cl, CO and an adatom, a finer k-mesh than the energies' moved an energy of adsorption by up to 0.008 eV (0.5%), a wider cell (where the site was the same) by 0.005 eV (0.3%), and more held layers by 0.01 eV (0.7%), where the percentages are of those energies' mean size. The clean slab has no moment in rev-vdW-DF2, but r²SCAN+rVV10 has a magnetic state that is 20 meV an atom lower, which isn't used.", "method": "Plane-wave PAW DFT in our DFT code. rev-vdW-DF2 made the structures and vibrations, from starts that learned potentials proposed, and r²SCAN+rVV10, optB88-vdW and RPBE are single points on those structures. optB88-vdW is close kin to rev-vdW-DF2, so their agreement shows little. RPBE has no dispersion, so it binds large fragments too weakly, to the slab and to each other. A star marks what is adsorbed. Energies are electronic, with no zero-point energy unless they say so. PET-MAD ran with D3 dispersion. The slab is Co64Si64, with its lowest 64 atoms held, in a cell of 1.56 nm² by 25 Å, with a dipole correction. Its k-mesh is 2×2 shifted for structures and 2×2 shifted for energies, which are extrapolated from a Gaussian smearing of 0.2 eV. Each energy had a search for lower electronic states. rev-vdW-DF2's also tested for a magnet, and the other methods have spin only where it found one. In a bond or a structure the slab's atoms are marked (s) and the layer's (l), and z is from the slab's highest atom under the layer alone. Atoms count as bonded within 1.22 times the sum of their covalent radii plus 0.1 Å, and hollows of different stacking aren't told apart. Wavenumbers are with the slab held still, so by the reduced mass the stretch of a bond to one of its atoms is too low, by up to about half where that atom is much the lighter. The layer is held still too, so the stretch of a heavy atom's bond to one of its light atoms can be several times too low. The layer's copies are spectators, and whatever the equation names is added to them. Every structure has that same count, which stay whole on the slab but are arranged anew, and its energy is taken against the layer alone, as its own search arranged it, which needn't be the lowest way. What is added can squeeze the spectators into the rest of a small cell, which can cost more than on a wide face at this coverage. Only a metal atom that is added, bare or in a complex, may bond to spectators, and not if one of its ligands is their like. Any other bond to one counts as another species, and so as another step. Whether such a layer would form, or last at a process's temperature, isn't tested here.", "the_layer_alone_in_rev-vdW-DF2": {"copies_by_their_bonds": {"N to 1 Co; N to 1 Si": 5}}, "known_errors": ["Against 9 binding energies of H, O and small molecules on Ru, Rh and Ir, derived from measurements, the mean absolute error was 0.33 eV (29% of the mean size) in rev-vdW-DF2, 0.49 (43%) in r²SCAN+rVV10, 0.33 (29%) in optB88-vdW and 0.29 (25%) in RPBE. In rev-vdW-DF2, all of them were too strong. RPBE's error is mostly that of NH₃ and two alkanes, which it binds too weakly or not at all. In rev-vdW-DF2, 7 differences between them of over 0.2 eV (0.61 on average) were 25% off, and 100% had the right sign. So rev-vdW-DF2 missed our pass mark (0.2 eV and 25%, with differences under 50% off and 85% right in sign). Trends between faces are barely tested. No measured case had a halogen, a precursor or a large ligand, or was on Mo or a compound.", "That check is of clean faces. Among spectators only two values were checked, water's binding among O on Ru and CO's barrier to burning among O on Rh (with 0.44 of a layer, against the measured 0.5), and the mean absolute error was 0.18 eV (20% of the mean size) in rev-vdW-DF2, 0.33 (37%) in r²SCAN+rVV10, 0.18 (21%) in optB88-vdW and 0.27 (30%) in RPBE. These are too few for a pass.", "A lower arrangement may exist. A fragment that is no step's reactant has seldom had such a start.", "Of 161 random states and tops on covered faces, a search twice as long from another seed found one lower by over 0.1 eV for 29 (18%), by 1.12 eV at most, and only a higher one for 25. It found one for 1 of the 2 that had none.", "In 14 random cases with no spin in the narrower cells, VASP's r²SCAN+rVV10 gave the saddles' heights over their two ends within 0.008 eV of this program's on average (1.0% of their mean size), and 0.04 eV at worst."], "search": "The learned potential PET-MAD relaxed 72 starts, and then 32 changes to the lowest. Some were set aside, as it broke up (10 starts); it bonded to a spectator (3 starts); a spectator rose out of contact with the slab (3 starts); two spectators came within bonding distance (1 start). Another learned potential relaxed the lowest again. DFT relaxed 4 of the proposed structures.", "reaction": "2 HCl(g) + SiH4(g) → SiHCl2* + 2.5 H2(g)", "its_energy_eV": {"covered": {"rev-vdW-DF2": -2.15, "r²SCAN+rVV10": -2.41, "optB88-vdW": -2.29, "RPBE": -0.36, "range": "2.05 eV, 114% of their mean size (0.26 eV without RPBE)", "signs": "agree"}, "clean": {"rev-vdW-DF2": -3.11, "r²SCAN+rVV10": -3.41, "optB88-vdW": -2.99, "RPBE": -2.01}}, "rise_from_the_clean_face_eV": {"rev-vdW-DF2": 0.96, "r²SCAN+rVV10": 1.0, "optB88-vdW": 0.7, "RPBE": 1.65, "range": "0.95 eV, 88% of their mean size (0.30 eV without RPBE)", "signs": "agree"}, "in_rev-vdW-DF2": {"bonded": "Si to 1 Co and 1 Si", "bonded_on_the_clean_face": "Si to 2 Co and 3 Si; H to 1 Co; Cl to 1 Co", "bonds_to_the_slab_Å": {"Si2–Co(s)": [2.22], "Si2–Si(s)": [2.83]}, "own_bonds_Å": {"Cl1–Si2": 2.17, "Si2–H3": 1.52, "Si2–Cl4": 2.18}, "bader_charge_e": -0.4, "bader_charges_e": {"Cl1": -0.75, "Si2": 1.76, "H3": -0.65, "Cl4": -0.75}, "work_function_eV": {"the_layer_alone": 2.56, "with_it": 3.11}, "wavenumbers_cm-1": "54 84 104 106 131 198 272 394 416 767 811 1996", "to_the_nearest_spectators_Å": ["Cl4–H(l) 2.57", "Cl1–H(l) 2.80", "Cl4–H(l) 2.90"], "structure_Å": "Cl1 0.00 0.00 3.64; Si2 -0.60 -1.25 1.97; H3 0.12 -2.50 2.45; Cl4 -2.55 -1.93 2.67; Si(s) 0.57 -2.54 -0.26; Co(s) -0.43 -0.48 -0.10; H(l) -3.25 0.52 2.36; H(l) 1.72 2.06 4.44; H(l) -4.89 -1.17 4.20"}, "notes": ["Some of the clean face's values are from a cell of another width."], "run_times": ["a search for a fragment's layers with the learned potential PET-MAD (248 atoms): 10,028 s on 16 vCPUs (AMD EPYC).", "anneals by molecular dynamics, and relaxations with a learned potential, and not DFT (203 atoms): 44 s on one shared H100.", "relaxations with a learned potential, and not DFT, 2 runs (203 to 207 atoms): 2 to 3 s each on one shared H100.", "rev-vdW-DF2 relaxation of a slab in our DFT code, 8 runs (203 to 207 atoms): 203 to 829 s each on 16 vCPUs (AMD EPYC, Intel Xeon).", "rev-vdW-DF2 single point on a slab in our DFT code, with a search for lower electronic states, 5 runs (203 to 207 atoms): 195 to 2,764 s each on 16 vCPUs (AMD EPYC, Intel Xeon).", "a search for a fragment's poses with the learned potential PET-MAD (132 atoms): 675 s on 16 vCPUs (AMD EPYC).", "a search for a fragment's poses among spectators with the learned potential PET-MAD (207 atoms): 1,998 s on 16 vCPUs (AMD EPYC).", "r²SCAN+rVV10 single point on a slab in our DFT code, with a search for lower electronic states, 2 runs (203 to 207 atoms): 494 to 1,049 s each on 16 vCPUs (Intel Xeon).", "optB88-vdW single point on a slab in our DFT code, with a search for lower electronic states, 2 runs (203 to 207 atoms): 55 to 76 s each on 16 vCPUs (AMD EPYC).", "RPBE single point on a slab in our DFT code, with a search for lower electronic states, 2 runs (203 to 207 atoms): 40 to 91 s each on 16 vCPUs (AMD EPYC, Intel Xeon).", "rev-vdW-DF2 force constants of an adsorbate by finite differences in our DFT code (207 atoms): 682 s on 16 vCPUs (AMD EPYC)."]}